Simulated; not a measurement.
{"formula": "Y4Mg3In", "space_group": "R-3m", "property": "relaxed structure and formation energy", "method": {"name": "r²SCAN", "program": "dft", "known_error": "On alloys and other crystals with few anions or none in our tests, it missed measured formation enthalpies by 0.05 eV per atom and volumes by 1.5% on average. Its competing phases and elements may have used any of our builds. Put on one zero, their energies agreed within 0.13 meV per atom in nine of ten, but about one magnetic run in fifty ended in another state."}, "notes": ["A learned potential took the relaxation's first steps, and DFT finished it. No distortion of lower symmetry was looked for, except any that an order of spins or orbitals brings, so the crystal may be unstable against one.", "The hull is built from a list of measured and predicted phases of these elements, in the same method. Most of those were relaxed by a learned potential and then loosely by DFT, which in a few left the potential's cell as it was.", "In our tests the cohesive energies of 22 transition metals missed by 0.4 eV per atom on average, and a compound carries its elements' errors in proportion.", "The states at the Fermi level are averaged over about 0.1 eV.", "A label such as Y1 counts that element's sites, in the structure's order.", "The formation energy is relative to hcp Y (ferromagnetic in r²SCAN, unlike the real metal; the moments lower that metal by about 40 meV per Y atom), hcp Mg and tetragonal In.", "Our list of phases has no other structure of this formula, so none was compared."], "values": {"formation_energy_eV_per_atom": -0.269, "energy_above_hull_meV_per_atom": 0, "cohesive_energy_eV_per_atom": 3.27, "band_gap_eV": 0.0, "states_at_fermi_level_per_eV_per_atom": 0.92, "unenhanced_sommerfeld_coefficient_mJ_per_K2_per_mol_of_atoms": 2.16, "density_g_per_cm3": 4.14, "volume_Å3_per_atom": 27.23, "magnetic_order": "none", "dimensions_of_bonding": 3, "is_polar": false, "nearest_neighbours_Å": {"Y–Mg": 3.23, "Y–In": 3.26}, "neighbours": {"Y1": "3 In at 3.28 Å, 5 Mg (1 at 3.31, 3 at 3.32 and 1 at 3.35 Å) and 6 Y (3 at 3.77 and 3 at 3.79 Å)", "Y2": "7 Mg (1 at 3.23, 3 at 3.25 and 3 at 3.29 Å), 1 In at 3.26 Å and 6 Y (3 at 3.79 and 3 at 3.82 Å)", "Mg1": "8 Y (6 at 3.29 and 2 at 3.31 Å)", "Mg2": "8 Y at 3.23 to 3.35 Å", "In": "8 Y (2 at 3.26 and 6 at 3.28 Å) [cube]"}, "shortest_distances_of_other_pairs_Å": {"Mg–Mg": 3.74, "Mg–In": 3.84}, "lowest_mixture_of_other_formulas": [{"formula": "Y3Mg2In", "space_group": "P-3m1", "share_of_atoms": 0.5, "formation_energy_eV_per_atom": -0.32, "structure_is_from": "Alexandria"}, {"formula": "Y6Mg5In", "space_group": "Cmmm", "share_of_atoms": 0.5, "formation_energy_eV_per_atom": -0.217, "structure_is_from": "Alexandria"}], "energy_above_that_mixture_meV_per_atom": -1}, "structure": {"cell": {"a": 5.357, "c": 26.298}, "sites": [["Y", "6c", 0, 0, 0.1257], ["Y", "6c", 0, 0, 0.3759], ["Mg", "3a", 0, 0, 0], ["Mg", "6c", 0, 0, 0.2532], ["In", "3b", 0, 0, 0.5]], "relaxed_in": "r²SCAN", "before_relaxation": {"source": "a calculated one from the Alexandria database", "space_group": "R-3m", "cell": {"a": 5.351, "c": 26.269}, "sites": [["Y", "6c", 0, 0, 0.1252], ["Y", "6c", 0, 0, 0.3754], ["Mg", "3a", 0, 0, 0], ["Mg", "6c", 0, 0, 0.2528], ["In", "3b", 0, 0, 0.5]]}}, "notes_on_the_results": {"notes": ["The relaxed crystal is itself among the listed phases, one from Alexandria.", "No lower state came from starting with parallel or opposed spins."]}, "run_times": {"relaxation_and_ground_state": ["The learned potential PET-MAD, first guess at the structure, which DFT may not use (8 atoms): 11 s on 4 vCPUs (AMD EPYC).", "r²SCAN single point, 9 runs (8 atoms): from 8 s (196 k-points, light settings) to 24 s (196 k-points, spin-polarised, light settings) on 4 vCPUs (AMD EPYC), summing to 2.0 min.", "r²SCAN single point, 2 runs (16 atoms, 98 k-points, spin-polarised, light settings): 8 to 12 s each on 16 vCPUs (AMD EPYC).", "r²SCAN relaxation (8 atoms, 196 k-points, 4 steps): 8 s on 16 vCPUs (AMD EPYC).", "r²SCAN single point with band energies (8 atoms, 242 k-points, bands at 98 k-points): 19 s on 4 vCPUs (AMD EPYC).", "Together these used 18 vCPU-minutes."]}}